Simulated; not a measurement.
{"material": "amorphous SiO₂/largely crystalline HfO₂ with an oxide layer of Sn, at 3.6×10¹⁴ cations/cm²", "family": "thinner and thicker dipole layers between amorphous silica and largely crystalline hafnia", "design": {"dopant": "Sn", "codopant": null, "share": 50, "cations": 4}, "added_cations_1e14_per_cm2": {"Sn": 3.63}, "method": "Learned potentials made this structure. NEP89 quenched the two films, and PET-MAD relaxed them, and then, with every mass set to 25 u, melted the middle of the stack at 5000 K, held it at 3200 K for 4.5 ps, cooled it to 1400 K in 9 ps and then to 100 K, and relaxed it. r²SCAN at 500 eV (PAW, Γ point, dipole correction) then relaxed it for up to 12 steps, towards 0.12 eV/Å. Atoms tagged 0 stayed where the potentials put them, and those tagged 2 moved as one body. The undoped stacks' and crystalline oxides' values were calculated beforehand in the DFT code, with the same PAW files. A threshold shift is the vacuum step of a blank, which is the same stack with a layer of HfO₂, less this stack's. The blank's layer has as many cations as this one. What HSE06 adds to the blank is taken from a blank with eight. No cell was tested for whether bonds still join the silica to the hafnia.", "check_against_measurements": "At this dose the method failed its check. With La, Al and Y, mean shifts from the blank were 0.165 V off, where predicting no shift gives 0.166, though the three came out in the measured order. From the stack with no layer, which wasn't the check's zero, they were 0.05 V off. The measured values were interpolated or scaled from other doses, and the other elements and quantities are unchecked at this one. No measured shift was compared for Sn.", "limits": "There is no silicon channel, gate metal or fixed charge, and the layer was put at the interface by hand. The potentials have no explicit long-range electrostatics. PET-MAD's energies favour large dipoles more than r²SCAN's do, so it probably exaggerates differences between layers. The slab's free faces can set its gap. The melt's height is fixed by an assumed volume for each oxide, which the added thickness mostly repeats.", "note": "This is one small glass. Its step scatters from glass to glass by 0.6 to 1.2 V, depending on the layer, so only the mean of many is a prediction. A state's shares are as the DFT code divides it among the atoms, and another division would give other shares.", "zero_of_the_shifts": "The blank only adds HfO₂ to HfO₂, which should shift nothing, yet its vacuum step lies 0.21 ± 0.05 V from that of the stack with no layer, for an unknown cause. So the zero of these shifts is unsure by about that much, and those from the blank were mostly more negative than the measured ones. This layer's mean shift is negative from the blank and positive from the stack with no layer, so the calculation doesn't show which way it moves a threshold.", "threshold_shift_of_all_cells_V": {"mean": -0.082, "standard_error": 0.066, "cells": 118, "mean_from_the_stack_with_no_layer": 0.111}, "r2SCAN": {"vacuum_step_hafnia_less_silica_eV": -1.709, "slab_gap_eV": 2.411, "highest_filled_state_shares": {"O": 0.96, "Si": 0.03, "Hf": 0.0, "Sn": 0.01}, "lowest_empty_state_shares": {"O": 0.53, "Si": 0.01, "Hf": 0.04, "Sn": 0.41}, "threshold_shift_V": 1.024, "largest_force_left_eV_per_angstrom": 0.11, "dopants": {"Sn": {"effective_coordination_number": 4.83, "oxygen_bond_angstrom": 2.021, "share_of_its_oxygens_on_Si": 0.39, "share_of_its_oxygens_on_Hf": 0.61}}, "Si_O_Si_bridges": 43, "oxygens_on_one_Si": 10, "O_O_bonds": 0}, "structure_from_the_learned_potentials": {"cell_angstrom": [10.5, 10.5, 28.0], "elements": "O O O Si O Si Si Si O O O O O O Si O Si Si O O O O O O Si O Si O O Si Si Si O Si O O O Si Si O O O O O O O O Si O O O Si O Si O O O O O O Si O Si O Si O Si O Si O Si O O O O O O O Hf O O O O O O Hf Hf Hf O Hf O Hf O O Hf O O O O O O O O O O Hf O O Hf O O O O Hf O Hf Hf O O O O Hf O Hf O O Hf O O O Hf Hf O O Hf Hf Hf Hf O Hf Hf O O Hf O O Sn O O O Sn O Sn Sn O O", "tags": "101000111111111001111000110001010101111100111011101011100000001001110000112112112122122211111222121211211222112211112222212112211111212222212221111111111111", "positions_angstrom": [[6.876, 6.055, 13.549], [4.009, 0.845, 5.805], [1.377, 2.128, 12.26], [4.506, 9.771, 5.92], [3.148, 3.468, 6.272], [2.521, 4.906, 6.868], [3.577, 4.942, 9.796], [9.098, 2.968, 9.302], [5.307, 7.426, 11.653], [1.343, 6.911, 12.677], [9.354, 2.16, 12.458], [9.98, 9.478, 13.133], [2.637, 5.833, 10.721], [9.269, 6.889, 12.54], [5.981, 0.311, 11.071], [4.399, 2.02, 8.165], [7.486, 9.611, 6.111], [4.058, 2.025, 9.772], [3.236, 3.033, 16.738], [3.079, 0.989, 10.571], [7.398, 0.731, 11.702], [7.993, 0.663, 5.97], [10.472, 0.589, 6.354], [8.596, 8.468, 5.697], [4.373, 8.599, 12.33], [7.356, 6.337, 10.82], [9.773, 7.464, 6.253], [3.448, 8.718, 5.208], [9.188, 4.302, 8.382], [2.759, 1.333, 12.155], [3.411, 1.947, 6.867], [7.586, 6.843, 12.363], [0.634, 7.739, 5.363], [0.105, 2.881, 11.732], [2.069, 1.305, 7.525], [3.808, 2.362, 12.909], [9.156, 0.006, 15.581], [9.194, 8.55, 12.095], [1.992, 7.226, 11.227], [7.938, 3.029, 10.432], [2.666, 6.396, 6.16], [0.243, 10.16, 8.75], [9.425, 8.79, 10.501], [3.325, 3.406, 10.14], [0.073, 4.425, 12.191], [9.349, 5.873, 6.18], [5.994, 9.819, 9.815], [10.172, 9.519, 14.766], [1.107, 7.726, 9.956], [8.902, 1.745, 8.248], [5.462, 1.753, 10.519], [9.834, 4.478, 6.893], [5.123, 5.247, 10.115], [7.85, 2.278, 11.897], [10.492, 2.784, 10.113], [1.863, 9.152, 7.049], [10.144, 7.732, 7.829], [6.03, 9.548, 5.338], [9.42, 3.087, 6.088], [0.948, 4.583, 7.042], [9.185, 1.55, 6.648], [3.348, 5.159, 8.226], [5.848, 6.657, 10.306], [7.209, 9.273, 7.674], [2.166, 7.961, 5.934], [5.093, 10.048, 12.171], [10.461, 8.599, 9.23], [6.95, 3.071, 12.977], [1.078, 0.036, 7.41], [4.611, 9.432, 7.517], [5.838, 8.989, 8.472], [5.655, 7.423, 8.86], [5.287, 4.121, 15.238], [3.428, 6.094, 17.123], [1.698, 4.306, 22.739], [5.879, 4.347, 19.092], [0.676, 5.939, 17.057], [4.137, 0.797, 22.789], [9.834, 0.932, 17.227], [8.367, 4.284, 18.861], [1.733, 2.56, 20.782], [8.645, 6.028, 17.141], [1.697, 0.806, 22.736], [6.95, 7.801, 22.74], [0.222, 9.517, 17.503], [5.574, 4.301, 21.266], [0.326, 4.303, 21.264], [8.243, 6.05, 22.364], [0.577, 4.279, 19.046], [7.23, 2.537, 18.645], [3.994, 1.012, 15.343], [1.985, 6.005, 18.634], [5.767, 9.572, 17.172], [4.14, 4.299, 22.79], [5.574, 0.799, 21.267], [9.387, 0.802, 22.792], [3.224, 9.289, 16.787], [1.735, 9.551, 20.782], [5.749, 2.504, 17.287], [9.39, 4.301, 22.789], [1.11, 10.162, 15.138], [0.604, 7.657, 19.097], [9.706, 2.554, 20.974], [3.066, 0.832, 18.504], [8.524, 2.602, 17.02], [8.241, 9.549, 22.365], [9.711, 9.554, 20.976], [4.458, 2.549, 20.976], [7.07, 9.588, 18.736], [0.566, 2.576, 17.052], [6.984, 6.052, 20.78], [9.709, 6.052, 20.97], [3.108, 7.875, 18.92], [4.664, 4.423, 17.418], [5.831, 7.809, 19.149], [9.727, 4.285, 17.289], [8.24, 2.551, 22.366], [4.459, 9.548, 20.974], [6.986, 9.546, 20.783], [6.949, 4.303, 22.736], [1.699, 7.8, 22.733], [4.627, 0.812, 17.265], [1.735, 6.048, 20.777], [0.412, 5.496, 13.726], [9.133, 4.55, 14.979], [4.46, 6.049, 20.973], [0.323, 0.805, 21.266], [5.826, 0.795, 19.159], [0.624, 0.9, 19.099], [3.16, 4.272, 18.901], [1.853, 9.561, 18.645], [1.92, 2.632, 18.567], [9.391, 7.8, 22.786], [8.339, 0.656, 18.586], [0.326, 7.8, 21.261], [5.578, 7.799, 21.266], [2.99, 6.048, 22.362], [2.989, 2.551, 22.365], [4.139, 7.798, 22.79], [7.28, 6.09, 18.644], [2.991, 9.548, 22.364], [6.983, 2.55, 20.784], [6.946, 0.8, 22.736], [4.531, 7.773, 17.514], [3.066, 8.409, 11.399], [1.926, 4.415, 14.412], [3.476, 3.116, 14.694], [8.327, 8.047, 18.489], [10.03, 7.953, 15.289], [7.575, 8.499, 12.376], [7.184, 4.344, 14.438], [5.911, 6.149, 17.178], [2.999, 9.849, 14.747], [9.948, 7.61, 17.284], [2.59, 10.465, 12.932], [4.112, 8.394, 13.941]]}, "structure_after_r2SCAN": {"cell_angstrom": [10.5, 10.5, 28.0], "elements": "O O O Si O Si Si Si O O O O O O Si O Si Si O O O O O O Si O Si O O Si Si Si O Si O O O Si Si O O O O O O O O Si O O O Si O Si O O O O O O Si O Si O Si O Si O Si O Si O O O O O O O Hf O O O O O O Hf Hf Hf O Hf O Hf O O Hf O O O O O O O O O O Hf O O Hf O O O O Hf O Hf Hf O O O O Hf O Hf O O Hf O O O Hf Hf O O Hf Hf Hf Hf O Hf Hf O O Hf O O Sn O O O Sn O Sn Sn O O", "tags": "101000111111111001111000110001010101111100111011101011100000001001110000112112112122122211111222121211211222112211112222212112211111212222212221111111111111", "positions_angstrom": [[6.964, 6.121, 13.511], [4.009, 0.845, 5.805], [1.331, 2.143, 12.245], [4.506, 9.771, 5.92], [3.148, 3.468, 6.272], [2.521, 4.906, 6.868], [3.561, 4.941, 9.792], [9.092, 2.971, 9.285], [5.401, 7.396, 11.67], [1.419, 7.054, 12.63], [9.315, 2.293, 12.46], [10.014, 9.615, 12.832], [2.586, 5.828, 10.684], [9.312, 6.96, 12.404], [5.984, 0.307, 11.064], [4.399, 2.02, 8.165], [7.486, 9.611, 6.111], [4.039, 2.027, 9.744], [3.311, 3.008, 16.428], [2.985, 0.977, 10.401], [7.413, 0.742, 11.664], [7.993, 0.663, 5.97], [10.472, 0.589, 6.354], [8.596, 8.468, 5.697], [4.414, 8.569, 12.258], [7.386, 6.311, 10.765], [9.773, 7.464, 6.253], [3.448, 8.718, 5.208], [9.188, 4.302, 8.382], [2.657, 1.292, 11.974], [3.411, 1.947, 6.867], [7.618, 6.888, 12.283], [0.634, 7.739, 5.363], [0.089, 2.964, 11.719], [2.069, 1.305, 7.525], [3.788, 2.266, 12.668], [9.031, 0.008, 15.267], [9.178, 8.594, 11.933], [2.033, 7.27, 11.152], [7.903, 3.035, 10.379], [2.666, 6.396, 6.16], [0.243, 10.16, 8.75], [9.296, 8.78, 10.335], [3.317, 3.408, 10.131], [0.127, 4.517, 12.127], [9.349, 5.873, 6.18], [5.993, 9.805, 9.821], [10.15, 9.657, 14.457], [1.084, 7.795, 9.96], [8.902, 1.745, 8.248], [5.418, 1.726, 10.52], [9.834, 4.478, 6.893], [5.102, 5.246, 10.133], [7.831, 2.299, 11.839], [10.472, 2.797, 10.111], [1.863, 9.152, 7.049], [10.144, 7.732, 7.829], [6.03, 9.548, 5.338], [9.42, 3.087, 6.088], [0.948, 4.583, 7.042], [9.185, 1.55, 6.648], [3.348, 5.159, 8.226], [5.871, 6.635, 10.282], [7.209, 9.273, 7.674], [2.166, 7.961, 5.934], [5.106, 10.037, 12.172], [10.438, 8.611, 9.186], [6.869, 3.078, 12.878], [1.078, 0.036, 7.41], [4.611, 9.432, 7.517], [5.838, 8.989, 8.472], [5.655, 7.423, 8.86], [5.233, 4.209, 14.91], [3.455, 6.162, 16.698], [1.753, 4.396, 22.302], [5.926, 4.437, 18.673], [0.721, 6.02, 16.562], [4.192, 0.886, 22.352], [9.891, 1.012, 16.791], [8.404, 4.362, 18.436], [1.788, 2.649, 20.345], [8.696, 6.133, 16.769], [1.752, 0.896, 22.298], [7.005, 7.89, 22.303], [0.216, 9.591, 17.168], [5.63, 4.39, 20.829], [0.381, 4.392, 20.827], [8.298, 6.139, 21.927], [0.627, 4.385, 18.614], [7.3, 2.613, 18.223], [3.957, 1.025, 15.008], [2.026, 6.077, 18.193], [5.715, 9.672, 16.761], [4.195, 4.388, 22.353], [5.629, 0.888, 20.83], [9.442, 0.891, 22.354], [3.097, 9.289, 16.439], [1.79, 9.64, 20.344], [5.837, 2.602, 16.861], [9.445, 4.39, 22.352], [1.004, 10.469, 14.889], [0.648, 7.702, 18.666], [9.761, 2.643, 20.537], [3.109, 0.895, 18.13], [8.569, 2.68, 16.586], [8.296, 9.638, 21.928], [9.766, 9.644, 20.539], [4.513, 2.638, 20.539], [7.086, 9.678, 18.285], [0.618, 2.673, 16.628], [7.04, 6.141, 20.343], [9.764, 6.141, 20.533], [3.164, 7.924, 18.523], [4.688, 4.512, 17.036], [5.868, 7.892, 18.705], [9.771, 4.361, 16.882], [8.295, 2.64, 21.929], [4.514, 9.637, 20.536], [7.041, 9.635, 20.346], [7.004, 4.392, 22.299], [1.754, 7.889, 22.296], [4.665, 0.965, 16.893], [1.79, 6.137, 20.34], [0.484, 5.625, 13.644], [9.201, 4.611, 14.732], [4.515, 6.138, 20.536], [0.378, 0.894, 20.829], [5.875, 0.894, 18.733], [0.659, 1.007, 18.659], [3.196, 4.366, 18.503], [1.902, 9.63, 18.225], [1.958, 2.705, 18.152], [9.446, 7.889, 22.349], [8.376, 0.733, 18.143], [0.381, 7.89, 20.824], [5.633, 7.888, 20.829], [3.045, 6.138, 21.925], [3.044, 2.64, 21.928], [4.194, 7.888, 22.353], [7.304, 6.182, 18.223], [3.046, 9.637, 21.927], [7.038, 2.639, 20.346], [7.001, 0.889, 22.299], [4.545, 7.847, 17.076], [3.209, 8.365, 11.204], [2.014, 4.493, 14.203], [3.486, 3.144, 14.379], [8.35, 8.152, 18.068], [10.158, 8.072, 14.935], [7.586, 8.541, 12.309], [7.216, 4.366, 14.281], [5.95, 6.22, 16.751], [2.88, 9.904, 14.498], [9.984, 7.694, 16.905], [2.472, 10.37, 12.66], [4.023, 8.386, 13.84]]}, "run_times": ["melt and quench of 2 cells with the learned potential PET-MAD, 64 runs (156 atoms): 2,024 to 5,084 s each on 4 vCPUs (AMD EPYC, Intel Xeon).", "r²SCAN relaxation, 128 runs (156 atoms): 91 to 918 s each on 16 vCPUs (AMD EPYC, Intel Xeon).", "HSE06 single point, 4 runs (156 atoms): 401 to 711 s each on 16 vCPUs (AMD EPYC, Intel Xeon)."]}